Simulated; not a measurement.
{"formula": "CuMgInF6", "space_group": "P4_2nm", "property": "orbital make-up of the electronic states", "method": {"name": "r²SCAN, with Löwdin's projections of the states", "program": "our DFT code", "known_error": "In our tests on 61 crystals, our DFT code and VASP agreed within 0.05 eV on a centre and 1 point on a share nine times in ten, but another choice of orbitals often changes a share by 10 to 60% of itself, and typically moves a centre by 0.1 eV, or by 0.3 for an early metal's d and 0.7 for a metal's p."}, "notes": ["Our DFT code projects the states on free atoms' orbitals, made orthogonal by Löwdin's method, and our own script averages over energy, so counts and shares are approximate.", "A shell's centre is the mean energy of the middle 80% of its filled states, over all its element's atoms, and its marks are the means around their 10% and 90% points. Its count includes its share of the bonds, so a formally empty shell has one too.", "What a shell has below the lowest energy that is counted, as in the 2s bands of N, O and F, is left out, so its count can be short.", "Energies are from the Fermi level, and states are counted down to −12 eV, or −17 for In 5s. A shell may have gaps between its marks, so its centre is a mean and needn't be a level. Weight in a distant band can pull a mark far out, and the centre too.", "Densities of states are of both spins, and are converged to about 5%, except beside narrow peaks and in dips. Those at the Fermi level are averaged over about 0.1 eV, so beside a steep edge they take in its tail.", "The rest of the states lies in shells that aren't named, such as most elements' outer s, or in no orbital, as between the atoms. Most metals' empty p shells aren't projected on, so their neighbours' counts and shares take in part of that weight.", "These states are calculated without spin–orbit coupling, which would split In 5p.", "The remaining notes are on the crystal's structure and ground state.", "r²SCAN puts Cu's and Ag's filled d levels too high, so such a compound's gap is typically 1 to 2 eV too narrow, and can close."], "structure": {"cell": {"a": 4.847, "c": 9.716}, "sites": [["Cu", "2a", 0, 0, 0], ["Mg", "2a", 0, 0, 0.3332], ["In", "2a", 0, 0, 0.6682], ["F", "4c", 0.1872, 0.1872, 0.4952], ["F", "4c", 0.198, 0.198, 0.1833], ["F", "4c", 0.2124, 0.2124, 0.8224]], "relaxed_in": "r²SCAN", "starting_structure": "a calculated one from the Alexandria database"}, "values": {"filled_shells": {"Cu 3d": {"electrons_per_atom": 9.9, "centre_eV": -0.46, "lower_mark_eV": -1.0, "upper_mark_eV": -0.1}, "In 5s": {"electrons_per_atom": 0.4, "centre_eV": -9.45, "lower_mark_eV": -9.7, "upper_mark_eV": -5.6}, "In 5p": {"electrons_per_atom": 0.5, "centre_eV": -7.9, "lower_mark_eV": -8.6, "upper_mark_eV": -6.8}, "F 2p": {"electrons_per_atom": 5.7, "centre_eV": -6.9, "lower_mark_eV": -8.5, "upper_mark_eV": -6.0}}, "states_at_the_fermi_level_per_eV_per_atom": null, "mean_states_per_eV_per_atom_in_ranges_from_the_fermi_level": {"−1.5 to 0 eV": 0.74, "−0.3 to 0 eV": 1.48, "0 to 0.3 eV": 0.019, "0 to 1.5 eV": 0.048}, "shares_at_the_fermi_level_percent": {"Cu 3d": 90, "F 2p": 6, "In 5s": 1, "the rest": 3}, "states_at_the_fermi_level_per_eV_per_atom_of_its_element": null}, "ground_state": {"method": "r²SCAN", "program": "our DFT code", "energy_above_hull_meV_per_atom": 108, "magnetic_order": "none"}, "notes_on_the_results": {"notes": ["No value is given for the states at the Fermi level, since the states vary too steeply with energy there for an average to describe them.", "Within 1.5 eV of the Fermi level the density of states, per eV and atom and averaged over about 0.1 eV, is highest (3.17) at −0.60 eV. It stays above half of that from −0.72 to −0.53 eV. Unaveraged, it is under 0.002, as in a gap or a very light band, from about −5.57 to −0.72 eV."]}, "run_times": {"this_property": ["Our DFT code, r²SCAN single point with density of states (18 atoms, 256 k-points, 1,372-point k-mesh for the density of states): 44 s on 16 vCPUs (AMD EPYC)."]}}